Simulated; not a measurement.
{"formula": "C12H20OS4", "space_group": "P-1", "property": "Bader charges", "method": {"name": "r²SCAN+rVV10, with Bader's analysis of the density", "program": "our DFT code", "known_error": "In our tests on over 100 crystals, our DFT code's and VASP's mean charges of an element differed by 0.01 e in the median, and by about 0.3 e at most, in perchlorates, where our DFT code's match a calculation with all the electrons."}, "notes": ["Sites are numbered by element in the order of the structure's list, and are given only where an element's atoms differ by 0.05 e or more.", "A Bader charge is not an oxidation state: in a salt it's usually smaller, and in an alloy it also counts how the atoms share the space.", "Our own script averages the atoms' charges, and gives any maximum of the density on a bond between two like atoms of a non-metal or metalloid to those atoms.", "The remaining notes are on the crystal's structure and ground state.", "In a crystal of molecules, the gap in r²SCAN+rVV10 was typically 35 to 45% narrower than by G₀W₀ in our tests."], "values": {"mean_charges_e": {"C": -0.04, "H": 0.03, "O": -1.32, "S": 0.33}, "charges_of_unlike_sites_e": {"C1": -0.05, "C2": -0.02, "C3": 0.08, "C4": -0.04, "C5": -0.02, "C6": -0.03, "C7": 0.09, "C8": -0.03, "C9": -0.01, "C10": -0.27, "C11": -0.02, "C12": -0.22, "H1": 0.01, "H2": 0.0, "H3": 0.02, "H4": 0.01, "H5": 0.02, "H6": 0.0, "H7": 0.02, "H8": 0.01, "H9": 0.0, "H10": 0.0, "H11": 0.01, "H12": 0.05, "H13": 0.03, "H14": 0.02, "H15": 0.03, "H16": 0.0, "H17": 0.14, "H18": 0.12, "H19": 0.04, "H20": 0.01, "S1": -0.04, "S2": 0.04, "S3": 1.34, "S4": -0.02}, "mean_basin_volumes_Å3": {"C": 8.6, "H": 6.3, "O": 17.8, "S": 23.2}}, "structure": {"cell": {"a": 7.906, "b": 8.961, "c": 11.453, "alpha": 70.6, "beta": 82.93, "gamma": 66.73}, "sites": [["C", "2i", 0.0107, 0.1747, 0.0834], ["C", "2i", 0.0235, 0.3052, 0.7374], ["C", "2i", 0.0596, 0.822, 0.7863], ["C", "2i", 0.0802, 0.6516, 0.7719], ["C", "2i", 0.09, 0.0389, 0.3058], ["C", "2i", 0.1414, 0.2096, 0.5507], ["C", "2i", 0.1911, 0.191, 0.6813], ["C", "2i", 0.2513, 0.8445, 0.7661], ["C", "2i", 0.2572, 0.0096, 0.7752], ["C", "2i", 0.3312, 0.9884, 0.8817], ["C", "2i", 0.3455, 0.2603, 0.6658], ["C", "2i", 0.3858, 0.698, 0.8701], ["H", "2i", 0.0286, 0.5655, 0.3278], ["H", "2i", 0.0307, 0.0539, 0.0695], ["H", "2i", 0.0548, 0.3573, 0.2133], ["H", "2i", 0.0507, 0.0362, 0.4009], ["H", "2i", 0.0364, 0.1607, 0.5486], ["H", "2i", 0.0888, 0.7412, 0.2418], ["H", "2i", 0.0622, 0.3122, 0.823], ["H", "2i", 0.0814, 0.7207, 0.9893], ["H", "2i", 0.1257, 0.9121, 0.2981], ["H", "2i", 0.0861, 0.346, 0.4995], ["H", "2i", 0.1235, 0.6468, 0.6786], ["H", "2i", 0.1433, 0.1894, 0.071], ["H", "2i", 0.176, 0.5391, 0.8376], ["H", "2i", 0.2142, 0.0684, 0.2868], ["H", "2i", 0.262, 0.1506, 0.5003], ["H", "2i", 0.3016, 0.3872, 0.597], ["H", "2i", 0.3459, 0.0874, 0.9092], ["H", "2i", 0.3419, 0.5909, 0.9093], ["H", "2i", 0.3768, 0.2725, 0.7515], ["H", "2i", 0.471, 0.1774, 0.6326], ["O", "2i", 0.4081, 0.2782, 0.9701], ["S", "2i", 0.3534, 0.8243, 0.6104], ["S", "2i", 0.3763, 0.3864, 0.1799], ["S", "2i", 0.3933, 0.7855, 0.9929], ["S", "2i", 0.4646, 0.4247, 0.3244]], "relaxed_in": "r²SCAN+rVV10", "starting_structure": "a measured one from the Crystallography Open Database"}, "ground_state": {"method": "r²SCAN+rVV10", "program": "our DFT code", "energy_above_hull_meV_per_atom": 139, "magnetic_order": "none"}, "notes_on_the_results": {"notes": ["The basins leave out 3% of the cell, where the density is under 0.001 electrons per bohr³.", "The remaining notes are on the crystal's structure and ground state.", "Its volume ends 5% smaller than in the measured structure from which it began. The calculation leaves out thermal and zero-point expansion."]}, "run_times": {"this_property": ["Our DFT code, r²SCAN+rVV10 single point with Bader charges (74 atoms, 60 k-points): 43 s on 16 vCPUs (AMD EPYC)."]}}